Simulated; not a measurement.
{"material": "amorphous Ni₅₀W₂₄Ta₁₄B₁₂", "nominal_atomic_percent": {"B": 12.0, "Ni": 50.0, "Ta": 14.0, "W": 24.0}, "how_its_cells_were_made": "The learned potential PET-MAD-S 1.6 cooled 6 melts of about 100 atoms (starting temperature 4400 to 4500 K) at 120 K/ps, with its pressure corrected to DFT's, to 45% of their starting temperature, and then to 300 K in a few ps. VASP, in r²SCAN at one k-point, without spin, then relaxed each glass's atoms and volume at 0 K. So fast a quench leaves more disorder than a real glass has, and the composition may really crystallise or unmix.", "cell": "Number 2 of 5. One cell's values scatter about the glass's.", "atoms_in_the_cell": {"B": 12, "Ni": 50, "Ta": 14, "W": 24}, "structure": {"method": "A learned potential's quench, relaxed in r²SCAN by VASP.", "cubic_cell_side_angstrom": 10.752, "positions_angstrom": {"B": [[3.9, 7.2, 2.94], [4.47, 6.03, 5.91], [6.35, 2.61, 4.62], [9.77, 10.24, 7.52], [2.6, 2.43, 7.04], [10.6, 2.63, 9.22], [5.39, 4.35, 10.01], [6.81, 10.09, 4.78], [0.66, 10.44, 6.58], [7.37, 2.14, 1.44], [7.09, 5.92, 2.11], [6.11, 9.18, 7.93]], "Ni": [[7.1, 4.76, 0.38], [5.45, 4.32, 5.13], [5.83, 7.46, 1.5], [0.44, 4.04, 1.51], [2.61, 3.92, 2.35], [8.73, 1.86, 3.3], [8.62, 7.27, 6.71], [7.52, 8.19, 4.91], [5.86, 7.56, 6.48], [3.43, 4.25, 6.45], [7.06, 1.06, 5.64], [6.58, 0.66, 0.31], [7.08, 7.59, 8.47], [8.98, 3.26, 1.17], [1.27, 5.09, 5.42], [4.53, 10.38, 1.45], [4.58, 2.97, 3.32], [7.75, 9.71, 6.81], [0.27, 1.52, 7.53], [8.19, 5.71, 4.14], [9.8, 4.0, 3.53], [3.41, 5.49, 4.07], [8.25, 3.21, 5.24], [3.55, 0.51, 3.77], [0.97, 5.45, 3.23], [2.61, 6.5, 6.91], [1.71, 7.5, 4.59], [7.05, 5.58, 6.22], [3.04, 9.06, 3.05], [7.27, 9.49, 1.36], [5.13, 5.54, 7.74], [8.4, 1.08, 7.79], [2.38, 3.11, 4.51], [10.0, 9.09, 5.88], [5.45, 6.47, 10.02], [3.95, 7.77, 5.07], [7.56, 5.15, 8.63], [1.58, 1.1, 5.41], [3.51, 3.57, 0.02], [9.24, 3.26, 7.86], [0.69, 6.08, 8.52], [2.14, 5.63, 0.88], [0.02, 2.99, 5.47], [2.49, 9.55, 5.51], [0.26, 6.97, 6.3], [7.88, 7.67, 2.68], [5.55, 2.83, 0.99], [4.48, 1.17, 10.17], [0.33, 2.01, 0.41], [1.21, 4.17, 10.04]], "Ta": [[9.86, 8.74, 1.17], [2.12, 1.96, 9.48], [0.64, 9.94, 3.8], [4.68, 5.22, 1.63], [4.4, 1.89, 5.69], [7.36, 2.64, 9.73], [9.52, 5.1, 6.25], [0.12, 10.54, 9.56], [3.16, 5.66, 9.31], [8.1, 9.93, 9.49], [7.82, 7.15, 0.02], [9.64, 4.84, 9.93], [2.86, 0.21, 7.49], [9.2, 0.66, 1.18]], "W": [[9.66, 0.86, 5.5], [5.52, 9.07, 3.33], [5.6, 9.18, 10.18], [8.62, 10.02, 3.63], [3.08, 1.66, 1.67], [9.69, 7.82, 8.87], [5.9, 0.67, 8.11], [2.94, 10.0, 9.96], [3.58, 7.9, 0.65], [5.06, 9.94, 6.03], [1.22, 7.79, 10.29], [9.97, 7.42, 4.03], [4.46, 2.99, 8.41], [9.51, 5.84, 1.84], [1.37, 7.5, 2.19], [1.29, 8.6, 7.76], [6.23, 0.95, 3.0], [4.03, 8.23, 8.13], [6.63, 3.23, 7.08], [1.17, 3.93, 7.55], [7.07, 3.83, 2.9], [1.48, 10.32, 1.28], [0.66, 1.94, 3.0], [5.86, 6.48, 3.99]]}}, "density": {"method": "The volume that VASP's r²SCAN gave after the learned potential's quench.", "known_error": "Against 31 measured amorphous metals it was 3% high on average, and its root-mean-square error in a change was 9%.", "g_per_cm3": 13.4}, "resistivity": {"method": "Calculated by the Kubo–Greenwood formula, in r²SCAN without spin, by our plane-wave PAW DFT code, at 500 eV on a shifted 3×3×3 mesh. The formula's delta function is broadened to a half-width of 0.1 eV at 1/e of its height. The conductivity is averaged over the axes. The structure is VASP's relaxed one, with no thermal motion, so the temperature enters only by the Fermi function. Spin–orbit coupling, localisation beyond the cell, and a real sample's impurities, voids and surfaces are left out.", "known_error": "It narrowly missed our bar on 93 measured amorphous metals with under 40% of Mn, Fe and Co. It was about 10% low on average, and the root-mean-square error of the logarithm was 26% (32% among films), against 53% for one constant. By a split made afterwards, the 71 that are based on transition metals give 21% against 28%, with 83% of clearly different pairs in the right order, where our bar is 85%. All ten that measure over 300 µΩ cm came out at 0.4 to 0.7 of that. Only one of the 93 held nitrogen, and none was a boride or phosphide of an early transition metal.", "at_300_k_microohm_cm": 156.0, "at_other_broadenings_microohm_cm": {"0.05 eV": 164.0, "0.2 eV": 147.0, "0.4 eV": 146.0}, "notes_on_the_results": {"cautions": ["Among the checked alloys that were calculated at 100 to 200 µΩ cm, one constant did as well as this method (22%), so a small difference from another such alloy may not be real."]}}, "density_of_states": {"method": "Our sums over the same levels, in r²SCAN without spin, by our plane-wave PAW DFT code, each broadened by exp(−x²/s²) with s = 0.15 eV, and counting both spins.", "known_error": "It wasn't checked against measurements. A measured Sommerfeld coefficient is larger than the bare one, by the electrons' coupling to vibrations and spins.", "at_the_fermi_level_per_ev_and_atom": 0.75}, "run_times": ["r²SCAN ground state and Kubo–Greenwood sums in our DFT code (100 atoms): 259 s on 16 vCPUs (AMD EPYC)."]}